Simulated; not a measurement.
{"formula": "MnSb2F8", "space_group": "C2/m", "property": "electronic permittivity and Born charges", "method": {"name": "HSE06 perturbation theory, with the ions held, on the structure from r²SCAN+U+rVV10 (U = 1.7 eV on Mn), in its magnetic order and averaged over that order's domains", "program": "dft", "known_error": "In our tests of HSE06 on 15 magnetic insulators, beside four in which it gave no value or didn't finish, the electronic permittivity was typically 6% from the measured one, and no crystal's mean error was much over 10%, except in two compounds of Eu, whose values were 20 and 51% too high, but no tested crystal was made of layers or chains."}, "notes": ["The indices and the reflectance, at normal incidence, hold well below the gap and above the vibrations, and the polarisability is by Clausius and Mossotti's relation. A single permittivity is a mean over directions, and the single index and the reflectance follow from the mean electronic permittivity. The principal indices are listed lowest first, and the birefringence is their spread.", "Tensors have x along a and y in the plane of a and b, and a Born tensor is that of the atom at its site's listed position, with a row for each direction of the field. An element's sites are numbered in the structure's order.", "The structure's stability wasn't tested in HSE06.", "The values leave out spin–orbit coupling.", "The remaining notes are on the crystal's structure and ground state.", "In our tests on five chlorides and bromides, the gap in r²SCAN with a U was up to 1.5 eV too narrow. We have tested no fluoride, whose gap may be several eV too narrow.", "r²SCAN+U+rVV10 can choose the wrong magnetic order, or give one to a crystal that really has none."], "caution": "Some of these results are doubtful; see the notes after them.", "structure": {"cell": {"a": 9.373, "b": 7.026, "c": 5.111, "beta": 107.07}, "sites": [["Mn", "2a", 0, 0, 0], ["Sb", "4i", 0.3379, 0, 0.6839], ["F", "4i", 0.133, 0, 0.7199], ["F", "4i", 0.3907, 0, 0.0896], ["F", "8j", 0.1479, 0.2032, 0.2343]], "relaxed_in": "r²SCAN+U+rVV10 (U = 1.7 eV on Mn)", "starting_structure": "a calculated one from the Alexandria database"}, "values": {"electronic_permittivity": 2.7, "refractive_index": 1.64, "principal_refractive_indices": [1.59, 1.661, 1.675], "birefringence": 0.085, "reflectance_below_the_gap": 0.059, "electronic_polarisability_Å3_per_formula_unit": 13.9, "electronic_permittivity_tensor": [[2.69, 0, 0.11], [0, 2.81, 0], [0.11, 0, 2.6]], "born_charges_e": [{"site": "Mn", "mean": 2.65, "tensor": [[2.79, 0, -0.12], [0, 2.77, 0], [0.28, 0, 2.4]]}, {"site": "Sb", "mean": 3.88, "tensor": [[3.45, 0, 0.55], [0, 4.56, 0], [0.39, 0, 3.64]]}, {"site": "F1", "mean": -1.21, "tensor": [[-2.31, 0, 0.5], [0, -0.59, 0], [0.24, 0, -0.74]]}, {"site": "F2", "mean": -1.24, "tensor": [[-1.12, 0, -0.5], [0, -0.53, 0], [-0.22, 0, -2.08]]}, {"site": "F3", "mean": -1.38, "tensor": [[-0.71, 0.02, -0.24], [-0.03, -2.42, -0.41], [-0.28, -0.17, -1.01]]}]}, "ground_state": {"method": "r²SCAN+U+rVV10", "program": "dft", "energy_above_hull_meV_per_atom": 12, "magnetic_order": "antiferromagnetic"}, "notes_on_the_results": {"notes": ["Those differ slightly, which adds to the error of any difference between the runs, and can by itself fail a check.", "The field's k-mesh was a little too coarse. So HSE06's response is corrected by half of the change that PBEsol+U shows from that mesh to a converged one, since HSE06's electronic permittivity changed by about that share in our tests. Uncorrected, the mean electronic permittivity is 2.69.", "Light that passes straight through the layers has indices of 1.637 and 1.675, which differ by 0.038."]}, "run_times": {"this_property": ["HSE06 single point (22 atoms, 12 k-points, spin-polarised): 27 s on 16 vCPUs (Intel Xeon).", "HSE06 DFPT permittivity and Born charges with their ground state (22 atoms, 12 k-points, spin-polarised): 13 min on 32 vCPUs (Intel Xeon).", "PBEsol+U single point (22 atoms, 32 k-points, spin-polarised): 16 s on 4 vCPUs (Intel Xeon).", "PBEsol+U single point (22 atoms, 144 k-points, spin-polarised): 26 s on 16 vCPUs (Intel Xeon).", "PBEsol+U single point with band energies, 3 runs (22 atoms, 144 k-points, spin-polarised): from 28 s (bands at 15 k-points) to 57 s (bands at 125 k-points) on 16 vCPUs (Intel Xeon), summing to 2.0 min.", "PBEsol+U DFPT permittivity and Born charges with their ground state (22 atoms, 12 k-points, spin-polarised): 99 s on 16 vCPUs (Intel Xeon).", "PBEsol+U DFPT permittivity and Born charges with their ground state (22 atoms, 32 k-points, further k-points of its own for the field's response, spin-polarised): 44 s on 16 vCPUs (Intel Xeon).", "Together these used 8.3 vCPU-hours."]}}